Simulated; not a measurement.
{"formula": "ZrPS", "space_group": "P4/nmm", "property": "Bader charges", "method": {"name": "r²SCAN, with Bader's analysis of the density", "program": "our DFT code", "known_error": "In our tests on over 100 crystals, our DFT code's and VASP's mean charges of an element differed by 0.01 e in the median, and by about 0.3 e at most, in perchlorates, where our DFT code's match a calculation with all the electrons."}, "notes": ["A Bader charge is not an oxidation state: in a salt it's usually smaller, and in an alloy it also counts how the atoms share the space.", "Our own script averages the atoms' charges, and gives any maximum of the density on a bond between two like atoms of a non-metal or metalloid to those atoms.", "Electrons between the atoms, as in an electride, count as an atom's unless the density has a maximum there."], "caution": "The crystal's structure or ground state is in some doubt; see the notes after the results.", "structure": {"origin_choice": 2, "cell": {"a": 3.616, "c": 7.819}, "sites": [["Zr", "2c", 0.25, 0.25, 0.2564], ["P", "2a", 0.75, 0.25, 0], ["S", "2c", 0.25, 0.25, 0.6257]], "relaxed_in": "r²SCAN", "starting_structure": "a calculated one from the Alexandria database"}, "values": {"mean_charges_e": {"Zr": 1.93, "P": -0.73, "S": -1.2}, "mean_basin_volumes_Å3": {"Zr": 12.5, "P": 17.0, "S": 21.6}}, "ground_state": {"method": "r²SCAN", "program": "our DFT code", "energy_above_hull_meV_per_atom": 67, "magnetic_order": "none"}, "notes_on_the_results": {"notes": ["The remaining notes are on the crystal's structure and ground state.", "The crystal lies 67 meV per atom above another structure of this formula, one from Alexandria in space group Immm."]}, "run_times": {"this_property": ["Our DFT code, r²SCAN single point with Bader charges (6 atoms, 968 k-points): 24 s on 4 vCPUs (Intel Xeon)."]}}